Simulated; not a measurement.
{"case": "Ge in place of Si at the interface of NiSi₂(111) on Si(111), type B", "method": "The results below are calculated by density functional theory, and not measured. Each follows the name of its functional. The learned potential PET-MAD relaxed 180 starting structures. From its lowest, r²SCAN in our DFT code (PAW, 500 eV, Gaussian smearing of 0.1 eV) relaxed 9 to 0.02 eV/Å on a shifted 3×3 k-mesh, and gave the listed sites' values on 6×6. The slab has a dipole correction. Its two ends are held, at the distance that PET-MAD's relaxation or else the clean cell gave, unless r²SCAN's stress across it was over 0.3 GPa and so reset that. HSE06, also in our DFT code, ran on the whole cell at r²SCAN's structures. Its value is its difference from r²SCAN on 4×4, added to r²SCAN's. Taking that on 3×3 instead moves the energies and shifts that are given by up to 0.01 eV. For 5 of HSE06's sites our DFT code warned that a state with a gap or unpaired electrons might lie lower, which wasn't pursued. Band edges are the bulk crystal's in the same functional, placed in the cell by the potential at its atoms. For the lower density, only each region's lowest site, and any undistorted rival of a distorted one, were relaxed again by r²SCAN in a wider cell, with spin where they had it and values on 3×3. The meshes leave a change of under about 0.03 eV between the densities unresolved. A site has spin only where a moment is given. Nothing has spin–orbit coupling.", "check_against_measurements": "This method failed its check against measurements: r²SCAN missed 14 segregation and partition energies at silicides and germanides by 0.46 eV (root mean square), against 0.28 eV for guessing zero, though nearly all of those rest on one study each and about half weren't at equilibrium. Its shifts at the lowest site missed 22 measured changes in the effective barrier, mostly at unknown densities of dopant, by 0.26 eV, against 0.29 eV for guessing no change, and had the right sign for only 11 of the 15 that were 0.1 eV or more. No measurement tested the segregation energy from the semiconductor's interior, which site is lowest, the barriers themselves, or any value in HSE06 or at the lower density.", "numerical_checks": "In 24 cases at contacts, r²SCAN single points in VASP came within 0.08 eV of our DFT code's for one segregation energy each and any shift, and a finer k-mesh moved those by up to 0.04 eV. A longer search found no lower site for that energy but for a form of Se in Si that only a dense sheet can take. A slab thinner by a fifth moved four dopants' energies at one contact by up to 0.07 eV from the semiconductor's interior and 0.13 eV from the metal's.", "limits": "This is one ordered interface at 0 K, with one dopant atom in each cell. It has no steps, dislocations, vacancies, clusters or second phases, which can dominate a real sample, and nothing tests whether so much of the dopant would dissolve.", "interface": "Calculated figures here are r²SCAN's, unless another method is named. NiSi₂ (fluorite type, space group Fm-3m, with a = 5.39 Å before straining) is laid with its (111) face on Si(111), and its [−1 0 1] direction along the semiconductor's [1 0 −1]. The semiconductor has r²SCAN's own lattice, and the contact is strained to fit it, by +1.1% both along that direction and across it. That leaves it under a mean tension of 2.2 GPa, which a relaxed film lacks. That stress lowers a dopant's energy inside the contact by about 0.07 eV for each 5 Å³ that it adds, and does the opposite for one that shrinks the crystal. The Si ends in a plane of 4 Si. The next plane has 4 Si, and the one over it 4 Ni. The bonds from the semiconductor to the contact, up to 1.2 times the sum of the covalent radii, are 4 Si–Si of 2.36 Å. In type B the silicide is turned by 180° about the normal. Each Ni atom at the interface has seven Si neighbours. The slab has 29 Å of the semiconductor under 14 Å of the contact. The contact's far face is held on the strained crystal's sites, and is bare. Hydrogen closes every bond of the semiconductor's far face. The learned potential PET-MAD searched over where each crystal ends and how the two lie, with single atoms of Ni and Si added or removed, and r²SCAN relaxed 3 of its lowest structures. The lowest with no twin inside the Si was taken. Short anneals with that potential then found no lower arrangement of the same atoms. The search may have missed a lower structure, and kept only abrupt ones, so any mixing or further reaction of the two crystals is left out. The structure wasn't compared with a measured one.", "definitions": "The segregation energy is that of the cell with Ge on the lowest site found at the interface, less that with it on the lowest found in one side's interior, both in place of Si. It is negative where the dopant prefers the interface, which reaches from about 4.5 Å under the boundary to 3.4 Å over it. The boundary is the height at which Si, below, meets NiSi₂. The energies in sites count from that lowest site at the interface. Every cell is neutral and has one dopant, so in an interior too the dopants form a sheet. Its carriers can pass to the other side, 1 to 2 nm away, so that reference isn't a bulk crystal's at a set Fermi level. The shift is the doped cell's barrier for electrons less the clean cell's, from the electrostatic potential at the deep atoms of each side, so that it includes any band bending in the first 1 to 2 nm. The barrier for holes changes by as much the other way. A barrier lies between the Fermi level and a band edge of bulk Si, and is negative where the Fermi level is in that band. Ge was also tried in place of Ni or as an interstitial, with DFT only where the potential put that near the lowest. Sites that replace different atoms are compared at the chemical potentials that the crystals Si and NiSi₂ set.", "dopant_density_in_1e14_per_cm2": 1.95, "segregation_energy_eV": {"from the interior of Si": {"r2SCAN": -0.01, "HSE06": -0.01}, "from the interior of NiSi₂": {"r2SCAN": -0.48, "HSE06": -0.39}}, "electron_barrier_shift_eV": {"r2SCAN": -0.01, "HSE06": -0.02}, "lowest_site_at_the_interface": {"relaxed_in": "r2SCAN", "place": "the first atomic layer of Si", "sort": "in place of Si", "height_over_the_boundary_A": -1.2, "neighbours": "4 Si at 2.38 to 2.40 Å", "replaces_atom": 78}, "partition_energy_eV": {"inside NiSi₂ less inside Si": {"r2SCAN": 0.47, "HSE06": 0.39}}, "barriers_eV": {"r2SCAN": {"clean": {"for electrons": 0.69, "for holes": 0.09}, "doped": {"for electrons": 0.68, "for holes": 0.1}}, "HSE06": {"clean": {"for electrons": 0.87, "for holes": 0.28}, "doped": {"for electrons": 0.85, "for holes": 0.3}}}, "at_a_lower_density_in_r2SCAN": {"dopant_density_in_1e14_per_cm2": 0.49, "segregation_energy_eV": {"from the interior of Si": -0.01, "from the interior of NiSi₂": -0.48}, "electron_barrier_shift_eV": 0.0, "neighbours_at_the_interface": "4 Si at 2.39 to 2.40 Å"}, "sites": [{"relaxed_in": "r2SCAN", "place": "the interior of Si", "sort": "in place of Si", "height_over_the_boundary_A": -14.5, "neighbours": "4 Si at 2.39 Å", "replaces_atom": 36, "counts_as_the_interface": false, "energy_eV": {"r2SCAN": 0.01, "HSE06": 0.01}}, {"relaxed_in": "r2SCAN", "place": "the sixth atomic layer of Si", "sort": "in place of Si", "height_over_the_boundary_A": -8.3, "neighbours": "4 Si at 2.39 Å", "replaces_atom": 40, "counts_as_the_interface": false, "energy_eV": {"r2SCAN": 0.01}}, {"relaxed_in": "r2SCAN", "place": "the third atomic layer of Si", "sort": "in place of Si", "height_over_the_boundary_A": -4.3, "neighbours": "4 Si at 2.39 to 2.40 Å", "replaces_atom": 43, "counts_as_the_interface": true, "energy_eV": {"r2SCAN": 0.01, "HSE06": 0.01}, "electron_barrier_shift_eV": {"r2SCAN": -0.01, "HSE06": -0.01}}, {"relaxed_in": "r2SCAN", "place": "the second atomic layer of Si", "sort": "in place of Si", "height_over_the_boundary_A": -2.0, "neighbours": "4 Si at 2.39 to 2.40 Å", "replaces_atom": 77, "counts_as_the_interface": true, "energy_eV": {"r2SCAN": 0.01, "HSE06": 0.01}, "electron_barrier_shift_eV": {"r2SCAN": -0.01, "HSE06": -0.01}}, {"relaxed_in": "r2SCAN", "place": "the first atomic layer of Si", "sort": "in place of Si", "height_over_the_boundary_A": -1.2, "neighbours": "4 Si at 2.38 to 2.40 Å", "replaces_atom": 78, "counts_as_the_interface": true, "energy_eV": {"r2SCAN": 0.0, "HSE06": 0.0}, "electron_barrier_shift_eV": {"r2SCAN": -0.01, "HSE06": -0.02}}, {"relaxed_in": "r2SCAN", "place": "the first atomic layer of NiSi₂", "sort": "in place of Si", "height_over_the_boundary_A": 1.1, "neighbours": "4 Si at 2.39 to 2.69 Å and 3 Ni at 2.43 to 2.44 Å", "replaces_atom": 79, "counts_as_the_interface": true, "energy_eV": {"r2SCAN": 0.19}, "electron_barrier_shift_eV": {"r2SCAN": -0.05}}, {"relaxed_in": "r2SCAN", "place": "the interior of NiSi₂", "sort": "in place of Si", "height_over_the_boundary_A": 7.3, "neighbours": "4 Ni at 2.37 to 2.40 Å", "replaces_atom": 105, "counts_as_the_interface": false, "energy_eV": {"r2SCAN": 0.48, "HSE06": 0.39}}, {"relaxed_in": "r2SCAN", "place": "the interior of NiSi₂", "sort": "in place of Si", "height_over_the_boundary_A": 8.8, "neighbours": "4 Ni at 2.37 to 2.40 Å", "replaces_atom": 109, "counts_as_the_interface": false, "energy_eV": {"r2SCAN": 0.48}}], "change_in_an_electrons_potential_energy": {"about": "In r²SCAN, with the dopant on that lowest site: the median over the other atoms in slices of 4 Å, against the deep atoms of Si.", "height_over_the_boundary_A": [-30, -27, -22, -17, -14, -10, -6, -2, 2, 6, 10, 14], "eV": [0.0, 0.0, 0.0, 0.0, 0.0, 0.0, 0.0, -0.01, 0.01, 0.01, 0.01, 0.01]}, "structures": {"about": "Cartesian positions in Å, both relaxed in r²SCAN. The doped one has the lowest site at the interface, and began from PET-MAD's relaxed structure. Atoms count from 1.", "cell": [[7.6993, 0.0, 0.0], [-3.8496, 6.6678, 0.0], [0.0, 0.0, 59.7085]], "boundary_z": 38.21, "held_atoms": [1, 2, 8, 9, 15, 16, 22, 23, 29, 30, 31, 32, 111, 113, 114, 121, 123, 124, 131, 133, 134, 141, 143, 144], "clean": ["Si 3.845 2.228 7.995", "Si 5.770 3.340 8.754", "Si -1.931 3.341 11.108", "Si -0.007 4.453 11.895", "Si -0.009 4.453 14.251", "Si 1.916 5.565 15.037", "Si 1.914 5.565 17.394", "Si 1.922 5.563 7.995", "Si -0.003 0.006 8.755", "Si 7.693 0.007 11.109", "Si 1.918 1.119 11.895", "Si 1.916 1.119 14.252", "Si 3.841 2.231 15.037", "Si 3.839 2.231 17.394", "Si -0.003 2.229 7.996", "Si 1.921 3.341 8.756", "Si 1.919 3.341 11.110", "Si 3.843 4.453 11.896", "Si 3.841 4.453 14.252", "Si -1.934 5.565 15.037", "Si -1.935 5.565 17.394", "Si -1.929 5.562 7.995", "Si 3.846 0.006 8.754", "Si 3.843 0.007 11.109", "Si 5.767 1.119 11.895", "Si 5.766 1.119 14.251", "Si -0.009 2.231 15.037", "Si -0.011 2.231 17.394", "H 3.842 2.230 6.500", "H 1.920 5.561 6.500", "H 0.000 2.229 6.501", "H -1.929 5.562 6.500", "Si 7.688 0.009 18.180", "Si 7.686 0.010 20.537", "Si 1.911 1.121 21.322", "Si 1.910 1.122 23.679", "Si 3.834 2.234 24.465", "Si 3.832 2.234 26.822", "Si 5.756 3.346 27.607", "Si 5.755 3.346 29.964", "Si -0.020 4.458 30.750", "Si -0.023 4.459 33.107", "Si 1.902 5.571 33.892", "Si 5.763 3.343 18.180", "Si -1.938 3.343 20.537", "Si -0.013 4.455 21.322", "Si -0.015 4.456 23.679", "Si 1.909 5.567 24.465", "Si 1.907 5.568 26.822", "Si 7.681 0.012 27.607", "Si 7.680 0.012 29.964", "Si 1.905 1.124 30.750", "Si 1.902 1.125 33.107", "Si 3.826 2.237 33.892", "Si 3.839 0.009 18.180", "Si 3.837 0.010 20.537", "Si 5.761 1.121 21.322", "Si 5.759 1.122 23.679", "Si -0.016 2.233 24.465", "Si -0.018 2.234 26.822", "Si 1.907 3.346 27.607", "Si 1.905 3.346 29.964", "Si 3.829 4.458 30.750", "Si 3.827 4.459 33.107", "Si -1.948 5.571 33.892", "Si 1.914 3.343 18.180", "Si 1.912 3.344 20.536", "Si 3.836 4.455 21.322", "Si 3.834 4.456 23.679", "Si -1.941 5.567 24.465", "Si -1.943 5.568 26.822", "Si 3.831 0.012 27.607", "Si 3.830 0.012 29.964", "Si 5.754 1.124 30.750", "Si 5.752 1.125 33.107", "Si -0.023 2.237 33.892", "Si 1.907 5.567 36.251", "Si 7.682 0.010 37.032", "Si 7.652 0.027 39.392", "Ni 1.877 5.584 40.234", "Si 1.863 5.592 42.462", "Si 1.875 1.140 40.777", "Ni -0.063 4.481 43.215", "Si 3.831 2.233 36.251", "Si 5.757 3.344 37.032", "Si 5.728 3.361 39.393", "Ni 3.802 2.250 40.234", "Si 3.788 2.258 42.462", "Si -0.050 4.474 40.777", "Ni 1.862 1.147 43.215", "Si -1.943 5.567 36.251", "Si 3.832 0.010 37.032", "Si 3.803 0.027 39.393", "Ni -1.973 5.584 40.235", "Si -1.987 5.591 42.462", "Si 5.725 1.140 40.777", "Ni 3.787 4.481 43.215", "Si -0.018 2.233 36.251", "Si 1.907 3.344 37.032", "Si 1.878 3.361 39.392", "Ni -0.048 2.250 40.234", "Si -0.062 2.258 42.462", "Si 3.800 4.474 40.777", "Ni 5.712 1.147 43.215", "Si 5.732 1.135 45.525", "Si 1.866 3.367 43.935", "Ni 3.811 0.021 46.274", "Si 3.834 0.008 48.603", "Si -0.035 2.242 47.041", "Ni -1.935 5.562 49.360", "Si -1.929 5.558 51.691", "Si 5.766 1.115 50.157", "Ni 3.845 4.446 52.450", "Si 3.846 0.001 53.209", "Si 3.808 4.469 45.525", "Si 3.790 0.034 43.935", "Ni 1.886 3.355 46.274", "Si 1.909 3.342 48.603", "Si -1.960 5.576 47.041", "Ni -0.011 2.228 49.360", "Si -0.004 2.224 51.691", "Si 3.842 4.449 50.157", "Ni 5.770 1.112 52.450", "Si 1.921 3.335 53.209", "Si 1.883 1.135 45.525", "Si 5.715 3.368 43.935", "Ni 7.661 0.022 46.274", "Si 7.684 0.008 48.603", "Si 3.814 2.242 47.041", "Ni 1.914 5.561 49.360", "Si 1.920 5.558 51.691", "Si 1.917 1.115 50.157", "Ni -0.004 4.446 52.450", "Si 7.695 0.001 53.209", "Si -0.042 4.468 45.525", "Si 7.640 0.033 43.935", "Ni 5.736 3.355 46.274", "Si 5.759 3.342 48.603", "Si 1.890 5.576 47.041", "Ni 3.839 2.228 49.360", "Si 3.845 2.224 51.691", "Si -0.008 4.449 50.157", "Ni 1.921 1.112 52.450", "Si 5.771 3.335 53.209"], "doped": ["Si 3.845 2.228 7.949", "Si 5.770 3.340 8.708", "Si -1.930 3.341 11.064", "Si -0.006 4.452 11.852", "Si -0.008 4.453 14.209", "Si 1.916 5.565 14.996", "Si 1.915 5.565 17.354", "Si 1.922 5.563 7.950", "Si -0.003 0.006 8.709", "Si 7.694 0.007 11.065", "Si 1.919 1.118 11.852", "Si 1.917 1.119 14.210", "Si 3.841 2.231 14.996", "Si 3.840 2.231 17.354", "Si -0.003 2.229 7.950", "Si 1.921 3.341 8.711", "Si 1.919 3.341 11.066", "Si 3.844 4.452 11.852", "Si 3.842 4.453 14.210", "Si -1.933 5.565 14.997", "Si -1.935 5.565 17.354", "Si -1.929 5.562 7.949", "Si 3.846 0.006 8.709", "Si 3.844 0.007 11.064", "Si 5.768 1.118 11.852", "Si 5.767 1.119 14.209", "Si -0.008 2.231 14.996", "Si -0.010 2.231 17.354", "H 3.842 2.230 6.454", "H 1.920 5.561 6.455", "H 0.000 2.229 6.455", "H -1.929 5.562 6.454", "Si 7.689 0.009 18.141", "Si 7.687 0.010 20.499", "Si 1.912 1.121 21.286", "Si 1.910 1.122 23.644", "Si 3.835 2.234 24.429", "Si 3.833 2.234 26.786", "Si 5.756 3.346 27.575", "Si 5.755 3.346 29.933", "Si -0.019 4.458 30.712", "Si -0.022 4.459 33.066", "Si 1.898 5.569 33.862", "Si 5.764 3.343 18.141", "Si -1.937 3.344 20.499", "Si -0.013 4.455 21.286", "Si -0.014 4.456 23.645", "Si 1.910 5.568 24.431", "Si 1.908 5.569 26.790", "Si 7.682 0.012 27.577", "Si 7.681 0.013 29.936", "Si 1.906 1.125 30.722", "Si 1.903 1.127 33.081", "Si 3.827 2.238 33.870", "Si 3.839 0.009 18.141", "Si 3.838 0.010 20.499", "Si 5.762 1.121 21.286", "Si 5.761 1.122 23.644", "Si -0.015 2.234 24.431", "Si -0.016 2.235 26.790", "Si 1.909 3.346 27.575", "Si 1.908 3.347 29.932", "Si 3.831 4.459 30.723", "Si 3.828 4.459 33.082", "Si -1.943 5.569 33.862", "Si 1.914 3.343 18.141", "Si 1.913 3.344 20.499", "Si 3.837 4.456 21.286", "Si 3.835 4.456 23.644", "Si -1.940 5.568 24.431", "Si -1.942 5.568 26.790", "Si 3.832 0.013 27.575", "Si 3.830 0.015 29.933", "Si 5.755 1.125 30.722", "Si 5.751 1.126 33.081", "Si -0.023 2.242 33.862", "Si 1.883 5.556 36.218", "Ge 7.683 0.011 37.008", "Si 7.652 0.030 39.406", "Ni 1.875 5.587 40.230", "Si 1.860 5.594 42.459", "Si 1.876 1.144 40.773", "Ni -0.065 4.484 43.213", "Si 3.830 2.235 36.231", "Si 5.756 3.345 37.017", "Si 5.727 3.365 39.381", "Ni 3.800 2.253 40.224", "Si 3.786 2.260 42.454", "Si -0.051 4.477 40.773", "Ni 1.861 1.150 43.210", "Si -1.918 5.553 36.218", "Si 3.832 0.012 37.017", "Si 3.801 0.029 39.381", "Ni -1.973 5.586 40.230", "Si -1.987 5.594 42.459", "Si 5.721 1.144 40.772", "Ni 3.785 4.483 43.210", "Si -0.019 2.262 36.218", "Si 1.906 3.347 37.016", "Si 1.876 3.364 39.380", "Ni -0.049 2.255 40.230", "Si -0.064 2.261 42.458", "Si 3.798 4.474 40.772", "Ni 5.709 1.150 43.210", "Si 5.731 1.136 45.520", "Si 1.864 3.370 43.932", "Ni 3.810 0.023 46.271", "Si 3.834 0.009 48.602", "Si -0.037 2.244 47.039", "Ni -1.936 5.562 49.359", "Si -1.929 5.558 51.691", "Si 5.766 1.116 50.156", "Ni 3.845 4.446 52.450", "Si 3.846 0.001 53.209", "Si 3.806 4.470 45.520", "Si 3.789 0.037 43.932", "Ni 1.885 3.357 46.271", "Si 1.909 3.343 48.602", "Si -1.962 5.578 47.039", "Ni -0.011 2.228 49.359", "Si -0.004 2.224 51.691", "Si 3.841 4.450 50.156", "Ni 5.770 1.112 52.450", "Si 1.921 3.335 53.209", "Si 1.882 1.137 45.521", "Si 5.713 3.370 43.932", "Ni 7.660 0.023 46.270", "Si 7.683 0.009 48.601", "Si 3.813 2.244 47.039", "Ni 1.914 5.562 49.359", "Si 1.920 5.558 51.691", "Si 1.917 1.115 50.156", "Ni -0.004 4.446 52.450", "Si 7.695 0.001 53.209", "Si -0.043 4.470 45.522", "Si 7.638 0.036 43.930", "Ni 5.734 3.357 46.271", "Si 5.758 3.343 48.602", "Si 1.888 5.578 47.039", "Ni 3.839 2.228 49.360", "Si 3.845 2.224 51.691", "Si -0.008 4.449 50.156", "Ni 1.921 1.112 52.450", "Si 5.771 3.335 53.209"]}, "run_times": ["r²SCAN relaxation in our DFT code, 10 runs (144 atoms): 118 to 194 s each on 16 vCPUs (AMD EPYC).", "search of the dopant's sites with the learned potential PET-MAD (144 atoms): 407 s on 16 vCPUs (AMD EPYC).", "r²SCAN single point in our DFT code, 24 runs (144 atoms): 90 to 451 s each on 16 vCPUs (AMD EPYC).", "HSE06 single point in our DFT code, 12 runs (144 atoms): 204 to 396 s each on 32 vCPUs (AMD EPYC).", "r²SCAN relaxation in our DFT code, 4 runs (576 atoms): 657 to 1,009 s each on 60 vCPUs (AMD EPYC, Intel Xeon).", "r²SCAN single point in our DFT code, 4 runs (576 atoms): 598 to 945 s each on 60 vCPUs (AMD EPYC, Intel Xeon).", "r²SCAN band edges of a bulk crystal in our DFT code, 2 runs (2 atoms): 5 s each on 16 vCPUs (AMD EPYC).", "HSE06 band edges of a bulk crystal in our DFT code (2 atoms): 7 s on 16 vCPUs (AMD EPYC)."]}